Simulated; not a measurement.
{"formula": "SrAl2Cl8", "space_group": "I4_1/acd", "property": "spin–orbit splittings at the band edges", "method": {"name": "r²SCAN with spin–orbit coupling", "program": "dft", "known_error": "In our tests on 11 semiconductors with no atom heavier than tellurium, r²SCAN's split-off energies were typically 5% under the measured ones (in Carrier and Wei, arXiv:cond-mat/0403409), while its gaps are usually too narrow, and its spin splittings have had only one test against measurement (Sakano et al., arXiv:1205.3005)."}, "notes": ["The bands, and so the gap, were made self-consistent with spin–orbit coupling, with no atom moved.", "The crystal has an inversion, which with time reversal keeps every level twofold, so no band's spins are split.", "Coordinates of k are in the reciprocal axes of the conventional cell.", "The remaining notes are on the crystal's structure and ground state.", "A real form can lie above another if it is made at high pressure or temperature. DFT can also misrank two forms, as r²SCAN puts rutile above anatase, and hcp Co above bcc.", "The gap of a halide in r²SCAN+rVV10 is typically 25 to 35% too narrow, by our tests."], "values": {"r²SCAN_gap_without_the_coupling_eV": 6.41, "r²SCAN_gap_with_the_coupling_eV": 6.41, "valence_top_at": "zone-boundary point k = (0, 0, 1)", "conduction_bottom_at": "Γ", "valence_spin_splitting_meV": 0, "valence_spin_splitting_coefficient_α_eV_Å": 0, "conduction_spin_splitting_meV": 0, "conduction_spin_splitting_coefficient_α_eV_Å": 0}, "structure": {"origin_choice": 2, "cell": {"a": 11.23, "c": 20.576}, "sites": [["Sr", "8b", 0, 0.25, 0.125], ["Al", "16e", 0.0346, 0, 0.25], ["Cl", "32g", 0.0708, 0.0064, 0.8365], ["Cl", "32g", 0.0931, 0.1085, 0.0124]], "relaxed_in": "r²SCAN+rVV10", "starting_structure": "a calculated one from the Materials Project"}, "ground_state": {"method": "r²SCAN+rVV10", "program": "dft", "energy_above_hull_meV_per_atom": 11, "magnetic_order": "none"}, "notes_on_the_results": {"notes": ["Without the coupling, neither edge is a threefold level that lies clear of the other bands, so no split-off energy is given.", "The remaining notes are on the crystal's structure and ground state.", "The crystal lies 11 meV per atom above another structure of this formula, one from the Materials Project in space group P2/c."]}, "run_times": {"this_property": ["r²SCAN single point (44 atoms, 2×2×2 k-mesh): 26 s on 4 vCPUs (AMD EPYC).", "r²SCAN single point (44 atoms, 32 k-points): 16 s on 16 vCPUs (AMD EPYC).", "r²SCAN single point with band energies, 2 runs (44 atoms, 2×2×2 k-mesh): 20 s (bands at 13 k-points) and 39 s (bands at 31 k-points) on 16 vCPUs (AMD EPYC).", "r²SCAN+SOC single point with band energies (44 atoms, 2×2×2 k-mesh, with a search for the band edges over many further k-points): 47 s on 16 vCPUs (AMD EPYC).", "Together these used 34 vCPU-minutes."]}}